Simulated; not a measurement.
{"formula": "Fe2V2O7", "space_group": "C2/m", "property": "magnetic ground state among collinear orders", "method": {"name": "r²SCAN+U (U = 2.5 eV on Fe and 1 eV on V)", "program": "dft", "known_error": "On oxides and halides with a U in our tests, it told rightly whether a magnet has a net moment or is an antiferromagnet in 158 of 184, missed measured ordered moments by 0.3 μB on average, and gave an order to 10 of 11 that really have none. Its competing phases and elements may have used any of our builds. Put on one zero, their energies agreed within 0.13 meV per atom in nine of ten, but about one magnetic run in fifty ended in another state."}, "notes": ["The moments are spins alone, and a site's is that within a sphere whose radius is about 0.4 of its atom's shortest bond.", "A label such as O2 counts that element's sites, in the structure's order.", "In our tests on oxides, the gap in r²SCAN with a U missed measured ones by 0.5 eV on average, and was about as often too wide as too narrow."], "caution": "Some of these results are doubtful; see the notes after them.", "structure": {"cell": {"a": 6.413, "b": 8.747, "c": 4.919, "beta": 101.21}, "sites": [["Fe", "4g", 0, 0.3106, 0], ["V", "4i", 0.2467, 0, 0.398], ["O", "2c", 0, 0, 0.5], ["O", "4i", 0.4161, 0, 0.7201], ["O", "8j", 0.2367, 0.1638, 0.2061]], "relaxed_in": "r²SCAN+U (U = 2.5 eV on Fe and 1 eV on V)", "starting_structure": "a calculated one from the Open Quantum Materials Database"}, "values": {"magnetic_order": "antiferromagnetic", "kind_of_order_is_decided_in_this_method": true, "net_moment_μB_per_formula_unit": 0.0, "site_moments_μB": {"Fe": [3.45, -3.45], "V": [0.06, -0.06], "O2": [0.03, -0.03]}, "list_of_orders": [{"order": "the ground state's order (spins opposed in none of the Fe–Fe pairs at 3.31 Å, none at 3.38 Å and all at 4.92 Å)", "energy_meV_per_magnetic_atom": -1.5}, {"order": "parallel spins", "energy_meV_per_magnetic_atom": 0}, {"order": "spins opposed in all of the Fe–Fe pairs at 3.31 Å, none at 3.38 Å and all at 4.92 Å", "energy_meV_per_magnetic_atom": 0.0}, {"order": "spins opposed in all of the Fe–Fe pairs at 3.31 Å, none at 3.38 Å and none at 4.92 Å", "energy_meV_per_magnetic_atom": 0.6}]}, "ground_state": {"method": "r²SCAN+U", "program": "dft", "energy_above_hull_meV_per_atom": 33}, "notes_on_the_results": {"notes": ["By their coarse meshes of k-points, the list's energies can be several meV off.", "The crystal's relaxation began in space group P1 with 11 atoms in the primitive cell, and ended within 0.03 Å of the higher symmetry of space group C2/m.", "Spins are parallel out to 3.38 Å, and opposed in all of the Fe–Fe pairs at 4.92 Å and in 2/7 at 5.43 Å. The spins form alternating (001) layers, 4.8 Å apart.", "This is the lowest state found from 14 collinear starts. The list's distances and energies, per Fe, are from rougher runs with fewer k-points, on the structure relaxed from parallel spins. With the two compared states relaxed and with the full k-points, this state lies 1.5 meV per Fe below parallel spins. The list leaves out further states, from +2.5 up.", "The electrons with a U may settle in several states, and this is the lowest that a search found in this cell."]}}